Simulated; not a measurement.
{"formula": "Cs", "space_group": "Fm-3m", "property": "the elastic constants, and the bulk, shear and Young's moduli, in a hybrid", "method": {"name": "small strains in a hybrid, starting from the crystal as relaxed in HSEsol", "program": "dft", "run_in": "HSEsol", "as_run": ["The DFT code strained the relaxed crystal in HSEsol. Its stresses are corrected for a coarse k-mesh by runs of r²SCAN. r²SCAN has next to no gap there, so that correction is rough."], "by_quantity": ["elastic constant C₁₁, elastic constant C₁₂, elastic constant C₁₃, elastic constant C₃₃, elastic constant C₄₄, elastic constant C₆₆: HSEsol; from a calculation that gave no moduli"], "in_general": "The crystal is strained slightly along each independent direction, in the hybrid that relaxed it and its own magnetic order. Each cell's atoms are relaxed on a coarse k-mesh, and r²SCAN's change of stress on a fine one corrects for that, except in a magnetic or correlated insulator, or where a strain nearly closes r²SCAN's gap. The moduli are Hill's means at 0 K. The DFT code relaxes the crystal and each strained cell's atoms, and gives the stresses. Our own scripts combine them and fit the constants.", "caveats": ["Those differ slightly, which adds to the error of any difference between the runs, and can by itself fail a check."]}, "caution": "Some of these results are doubtful; see the notes after them.", "values": {"bulk_modulus_in_GPa": null, "shear_modulus_in_GPa": null, "Young's_modulus_in_GPa": null}, "structure": {"cell": {"a": 7.716}, "sites": [["Cs", "4a", 0, 0, 0]], "relaxed_in": "HSEsol", "starting_structure": "a calculated one from the Materials Project"}, "notes_on_the_results": {"notes": ["The DFT code strained the relaxed crystal in HSEsol. Its stresses are corrected for a coarse k-mesh by runs of r²SCAN. r²SCAN has next to no gap there, so that correction is rough.", "Elastic constants in GPa (atoms relaxed under strains of about 2%): C₁₁ = 2.4, C₁₂ = 2.0, C₄₄ = 1.5.", "Hill's mean would give a bulk modulus of 2.1 GPa and a shear modulus of 0.7 GPa. Those may be far off, and don't count as results, since a strain in the proportions ε₁ = ε₂ = −0.5, ε₃ = 1 costs too little to tell whether the crystal is mechanically stable.", "With 512 k-points on the coarse mesh in place of 343, it isn't clearly stable either."], "on_the_method": {"caveats": ["With 512 k-points on the coarse mesh in place of 343, it isn't clearly stable either."]}}, "run_times": {"this_calculation": ["r²SCAN relaxation in a fixed cell for the elastic constants (1 atom, 15×15×15 k-mesh, 1 step): 5 s on 4 vCPUs (AMD EPYC).", "r²SCAN relaxation in a fixed cell for the elastic constants, 2 runs (1 atom, 15×15×15 k-mesh, 1 step): 4 to 9 s each on 16 vCPUs.", "HSEsol relaxation in a fixed cell for the elastic constants, 2 runs (1 atom, 7×7×7 k-mesh, 1 step): 24 to 33 s each on 16 vCPUs (AMD EPYC).", "r²SCAN single point for the elastic constants, 4 runs (1 atom): from 4 s (7×7×7 k-mesh) to 5 s (8×8×8 k-mesh) on 4 vCPUs (AMD EPYC), summing to 17 s.", "r²SCAN single point for the elastic constants, 2 runs (1 atom, 15×15×15 k-mesh): 7 s each on 4 vCPUs (AMD EPYC).", "HSEsol single point for the elastic constants, 2 runs (1 atom, 8×8×8 k-mesh): 33 to 67 s each on 16 vCPUs (AMD EPYC).", "Together these used 48 vCPU-minutes."]}}